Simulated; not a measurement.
{"material": "amorphous Be₀.₇La₀.₃O₁.₁₅ on GaN", "family": "amorphous insulators on GaN and silicon carbide", "design": {"channel": "GaN", "host": "Be", "guest": "La", "share": 0.3, "nitrogen": 0}, "what": "one periodic stack of amorphous Be₀.₇La₀.₃O₁.₁₅ and GaN(0001), with two interfaces", "formula": "Be42Ga120La18H18N120O78", "method": "Quenched from the melt with the learned potential PET-MAD, and partly relaxed in r²SCAN with the channel's inner planes held. The barriers use this stack's line-up, HSE06 edges for the channel, and dielectric-dependent PBE0 edges for the vibrating glass. The channel is two mirrored halves, whose backs are capped with hydrogen and face each other across a gap.", "check_against_measurements": {"summary": "Barriers for holes were compared with 18 photoemission values from three groups, mostly of simple oxides on GaN. A change of insulator within one group's values was 0.63 eV off, against 1.03 eV for predicting no change, but among the metal oxides alone it was hardly better than predicting no change. Barriers for electrons failed the same check (1.6 eV off, no better than no change), and oxynitrides, the interface's own dipole and the other properties are unchecked.", "properties": {"barrier for holes": {"bar": "missed, with an error in a change of 0.63 eV, where 0.5 was allowed and predicting no change gives 1.03", "least_change_taken_as_resolved": "0.65 eV"}}, "failed": {"barrier for electrons": "an error in a change of 1.63 eV, against a bar of 0.50 and 1.60 for predicting no change"}}, "known_limit": "Against 12 measured cases on GaN and SiC, ten of this method's conduction edges were within about 0.8 eV, as often high as low. MgO's was about 3 eV too low, and that of an oxide of Al and Ti 1.5 eV too high. So a change in the barrier for electrons between insulators was no better than predicting none.", "caveats": ["By our own rule, a cell is partly crystallised if its cations' strongest Bragg peak is over half a perfect crystal's. Glassy ones have 0.15 to 0.4 of it, and some lie between.", "The hybrid's gaps of these glasses can miss those of real films by about 2 eV either way. Silica's is 9.9 eV against a measured 8.9 (Afanas'ev and Stesmans, 2000), and MgO's barriers on GaN are 2.3 eV for holes and 0.1 for electrons, against a measured 1.2 and 2.8 (Supardan and colleagues, 2019)."], "quench_ps": 14.4, "partly_crystallised": false, "strongest_bragg_peak_of_the_cations": 0.167, "barriers_ev": {"electrons": 1.782, "holes": 1.64}, "r2scan_gap_at_one_k_point_ev": 2.386, "largest_force_left_ev_angstrom": 0.086, "structure_from_learned_potential": {"lattice_angstrom": [[9.567, 5.524, 0.0], [-9.567, 5.524, 0.0], [0.0, 0.0, 45.38]], "sites_fractional": [["Ga", 0.9973, 0.4895, 0.6185], ["Ga", 0.1661, 0.8303, 0.6168], ["Ga", 0.004, 0.9978, 0.6162], ["Ga", 0.1699, 0.3337, 0.6166], ["Ga", 0.3318, 0.6676, 0.6183], ["Ga", 0.3411, 0.172, 0.6199], ["Ga", 0.5045, 0.5127, 0.6196], ["Ga", 0.6768, 0.8364, 0.6183], ["Ga", 0.504, 0.9942, 0.6187], ["Ga", 0.6715, 0.3306, 0.6201], ["Ga", 0.8332, 0.659, 0.6176], ["Ga", 0.8394, 0.1635, 0.6182], ["N", 0.1634, 0.6602, 0.604], ["N", 0.3376, 0.0011, 0.6055], ["N", 0.1736, 0.1672, 0.6043], ["N", 0.336, 0.5033, 0.6044], ["N", 0.5034, 0.8286, 0.6046], ["N", 0.5074, 0.3414, 0.6064], ["N", 0.6715, 0.6686, 0.6037], ["N", 0.8382, 0.9997, 0.6026], ["N", 0.6693, 0.1633, 0.6053], ["N", 0.8346, 0.4932, 0.6037], ["N", 0.9994, 0.8286, 0.6033], ["N", 0.0024, 0.3296, 0.6027], ["Ga", 0.1658, 0.665, 0.561], ["Ga", 0.3342, 0.0007, 0.5617], ["Ga", 0.1679, 0.1668, 0.5611], ["Ga", 0.3342, 0.5008, 0.5612], ["Ga", 0.5007, 0.8326, 0.5613], ["Ga", 0.5016, 0.335, 0.5622], ["Ga", 0.6672, 0.667, 0.5611], ["Ga", 0.8336, 0.0001, 0.5605], ["Ga", 0.6674, 0.1666, 0.5617], ["Ga", 0.8335, 0.4988, 0.5611], ["Ga", 0.9994, 0.8323, 0.5607], ["Ga", 0.9999, 0.3329, 0.5606], ["N", 0.0, 0.5, 0.5469], ["N", 0.1667, 0.8333, 0.5469], ["N", 0.0, 0.0, 0.5469], ["N", 0.1667, 0.3333, 0.5469], ["N", 0.3333, 0.6667, 0.5469], ["N", 0.3333, 0.1667, 0.5469], ["N", 0.5, 0.5, 0.5469], ["N", 0.6667, 0.8333, 0.5469], ["N", 0.5, 0.0, 0.5469], ["N", 0.6667, 0.3333, 0.5469], ["N", 0.8333, 0.6667, 0.5469], ["N", 0.8333, 0.1667, 0.5469], ["Ga", 0.0, 0.5, 0.5038], ["Ga", 0.1667, 0.8333, 0.5038], ["Ga", 0.0, 0.0, 0.5038], ["Ga", 0.1667, 0.3333, 0.5038], ["Ga", 0.3333, 0.6667, 0.5038], ["Ga", 0.3333, 0.1667, 0.5038], ["Ga", 0.5, 0.5, 0.5038], ["Ga", 0.6667, 0.8333, 0.5038], ["Ga", 0.5, 0.0, 0.5038], ["Ga", 0.6667, 0.3333, 0.5038], ["Ga", 0.8333, 0.6667, 0.5038], ["Ga", 0.8333, 0.1667, 0.5038], ["N", 0.1667, 0.6667, 0.4897], ["N", 0.3333, 1.0, 0.4897], ["N", 0.1667, 0.1667, 0.4897], ["N", 0.3333, 0.5, 0.4897], ["N", 0.5, 0.8333, 0.4897], ["N", 0.5, 0.3333, 0.4897], ["N", 0.6667, 0.6667, 0.4897], ["N", 0.8333, 1.0, 0.4897], ["N", 0.6667, 0.1667, 0.4897], ["N", 0.8333, 0.5, 0.4897], ["N", 0.0, 0.8333, 0.4897], ["N", 1.0, 0.3333, 0.4897], ["Ga", 0.1667, 0.6667, 0.4466], ["Ga", 0.3333, 1.0, 0.4466], ["Ga", 0.1667, 0.1667, 0.4466], ["Ga", 0.3333, 0.5, 0.4466], ["Ga", 0.5, 0.8333, 0.4466], ["Ga", 0.5, 0.3333, 0.4466], ["Ga", 0.6667, 0.6667, 0.4466], ["Ga", 0.8333, 1.0, 0.4466], ["Ga", 0.6667, 0.1667, 0.4466], ["Ga", 0.8333, 0.5, 0.4466], ["Ga", 0.0, 0.8333, 0.4466], ["Ga", 1.0, 0.3333, 0.4466], ["N", 0.0, 0.5, 0.4325], ["N", 0.1667, 0.8333, 0.4325], ["N", 0.0, 0.0, 0.4325], ["N", 0.1667, 0.3333, 0.4325], ["N", 0.3333, 0.6667, 0.4325], ["N", 0.3333, 0.1667, 0.4325], ["N", 0.5, 0.5, 0.4325], ["N", 0.6667, 0.8333, 0.4325], ["N", 0.5, 0.0, 0.4325], ["N", 0.6667, 0.3333, 0.4325], ["N", 0.8333, 0.6667, 0.4325], ["N", 0.8333, 0.1667, 0.4325], ["Ga", 0.0, 0.5, 0.3894], ["Ga", 0.1667, 0.8333, 0.3894], ["Ga", 0.0, 0.0, 0.3894], ["Ga", 0.1667, 0.3333, 0.3894], ["Ga", 0.3333, 0.6667, 0.3894], ["Ga", 0.3333, 0.1667, 0.3894], ["Ga", 0.5, 0.5, 0.3894], ["Ga", 0.6667, 0.8333, 0.3894], ["Ga", 0.5, 0.0, 0.3894], ["Ga", 0.6667, 0.3333, 0.3894], ["Ga", 0.8333, 0.6667, 0.3894], ["Ga", 0.8333, 0.1667, 0.3894], ["N", 0.1667, 0.6667, 0.3752], ["N", 0.3333, 1.0, 0.3752], ["N", 0.1667, 0.1667, 0.3752], ["N", 0.3333, 0.5, 0.3752], ["N", 0.5, 0.8333, 0.3752], ["N", 0.5, 0.3333, 0.3752], ["N", 0.6667, 0.6667, 0.3752], ["N", 0.8333, 1.0, 0.3752], ["N", 0.6667, 0.1667, 0.3752], ["N", 0.8333, 0.5, 0.3752], ["N", 0.0, 0.8333, 0.3752], ["N", 1.0, 0.3333, 0.3752], ["H", 0.3333, 1.0, 0.3528], ["H", 0.1667, 0.1667, 0.3528], ["H", 0.3333, 0.5, 0.3528], ["H", 0.5, 0.8333, 0.3528], ["H", 0.6667, 0.6667, 0.3528], ["H", 0.6667, 0.1667, 0.3528], ["H", 0.8333, 0.5, 0.3528], ["H", 0.0, 0.8333, 0.3528], ["H", 1.0, 0.3333, 0.3528], ["Ga", 0.0067, 0.5028, 0.9974], ["Ga", 0.165, 0.8413, 0.0013], ["Ga", 0.998, 0.9973, 0.0035], ["Ga", 0.1691, 0.3352, 0.9978], ["Ga", 0.3378, 0.6666, 0.001], ["Ga", 0.3434, 0.1724, 0.9991], ["Ga", 0.5048, 0.4994, 0.9991], ["Ga", 0.668, 0.8309, 0.0028], ["Ga", 0.5016, 0.9968, 0.9977], ["Ga", 0.6696, 0.3342, 0.9976], ["Ga", 0.8359, 0.6662, 0.0023], ["Ga", 0.8362, 0.1659, 0.0009], ["N", 0.17, 0.6722, 0.0129], ["N", 0.3383, 0.0036, 0.0132], ["N", 0.1708, 0.168, 0.0124], ["N", 0.3363, 0.498, 0.0136], ["N", 0.502, 0.8339, 0.0152], ["N", 0.5065, 0.3353, 0.0144], ["N", 0.6676, 0.6642, 0.0149], ["N", 0.8331, 0.9995, 0.0162], ["N", 0.6669, 0.1666, 0.0125], ["N", 0.8376, 0.4971, 0.013], ["N", 0.9997, 0.8333, 0.0169], ["N", 0.0037, 0.3354, 0.0134], ["Ga", 0.1667, 0.667, 0.0566], ["Ga", 0.3348, 0.001, 0.0567], ["Ga", 0.1682, 0.168, 0.0566], ["Ga", 0.3339, 0.4994, 0.0567], ["Ga", 0.5, 0.834, 0.0575], ["Ga", 0.5014, 0.3338, 0.057], ["Ga", 0.6663, 0.6659, 0.0576], ["Ga", 0.833, 0.0001, 0.0583], ["Ga", 0.6661, 0.1666, 0.0562], ["Ga", 0.8338, 0.4983, 0.0565], ["Ga", 0.0001, 0.8331, 0.0587], ["Ga", 0.001, 0.3341, 0.0566], ["N", 0.0, 0.5, 0.0713], ["N", 0.1667, 0.8333, 0.0713], ["N", 0.0, 0.0, 0.0713], ["N", 0.1667, 0.3333, 0.0713], ["N", 0.3333, 0.6667, 0.0713], ["N", 0.3333, 0.1667, 0.0713], ["N", 0.5, 0.5, 0.0713], ["N", 0.6667, 0.8333, 0.0713], ["N", 0.5, 0.0, 0.0713], ["N", 0.6667, 0.3333, 0.0713], ["N", 0.8333, 0.6667, 0.0713], ["N", 0.8333, 0.1667, 0.0713], ["Ga", 0.0, 0.5, 0.1145], ["Ga", 0.1667, 0.8333, 0.1145], ["Ga", 0.0, 0.0, 0.1145], ["Ga", 0.1667, 0.3333, 0.1145], ["Ga", 0.3333, 0.6667, 0.1145], ["Ga", 0.3333, 0.1667, 0.1145], ["Ga", 0.5, 0.5, 0.1145], ["Ga", 0.6667, 0.8333, 0.1145], ["Ga", 0.5, 0.0, 0.1145], ["Ga", 0.6667, 0.3333, 0.1145], ["Ga", 0.8333, 0.6667, 0.1145], ["Ga", 0.8333, 0.1667, 0.1145], ["N", 0.1667, 0.6667, 0.1286], ["N", 0.3333, 1.0, 0.1286], ["N", 0.1667, 0.1667, 0.1286], ["N", 0.3333, 0.5, 0.1286], ["N", 0.5, 0.8333, 0.1286], ["N", 0.5, 0.3333, 0.1286], ["N", 0.6667, 0.6667, 0.1286], ["N", 0.8333, 1.0, 0.1286], ["N", 0.6667, 0.1667, 0.1286], ["N", 0.8333, 0.5, 0.1286], ["N", 0.0, 0.8333, 0.1286], ["N", 1.0, 0.3333, 0.1286], ["Ga", 0.1667, 0.6667, 0.1717], ["Ga", 0.3333, 1.0, 0.1717], ["Ga", 0.1667, 0.1667, 0.1717], ["Ga", 0.3333, 0.5, 0.1717], ["Ga", 0.5, 0.8333, 0.1717], ["Ga", 0.5, 0.3333, 0.1717], ["Ga", 0.6667, 0.6667, 0.1717], ["Ga", 0.8333, 1.0, 0.1717], ["Ga", 0.6667, 0.1667, 0.1717], ["Ga", 0.8333, 0.5, 0.1717], ["Ga", 0.0, 0.8333, 0.1717], ["Ga", 1.0, 0.3333, 0.1717], ["N", 0.0, 0.5, 0.1858], ["N", 0.1667, 0.8333, 0.1858], ["N", 0.0, 0.0, 0.1858], ["N", 0.1667, 0.3333, 0.1858], ["N", 0.3333, 0.6667, 0.1858], ["N", 0.3333, 0.1667, 0.1858], ["N", 0.5, 0.5, 0.1858], ["N", 0.6667, 0.8333, 0.1858], ["N", 0.5, 0.0, 0.1858], ["N", 0.6667, 0.3333, 0.1858], ["N", 0.8333, 0.6667, 0.1858], ["N", 0.8333, 0.1667, 0.1858], ["Ga", 0.0, 0.5, 0.2289], ["Ga", 0.1667, 0.8333, 0.2289], ["Ga", 0.0, 0.0, 0.2289], ["Ga", 0.1667, 0.3333, 0.2289], ["Ga", 0.3333, 0.6667, 0.2289], ["Ga", 0.3333, 0.1667, 0.2289], ["Ga", 0.5, 0.5, 0.2289], ["Ga", 0.6667, 0.8333, 0.2289], ["Ga", 0.5, 0.0, 0.2289], ["Ga", 0.6667, 0.3333, 0.2289], ["Ga", 0.8333, 0.6667, 0.2289], ["Ga", 0.8333, 0.1667, 0.2289], ["N", 0.1667, 0.6667, 0.243], ["N", 0.3333, 1.0, 0.243], ["N", 0.1667, 0.1667, 0.243], ["N", 0.3333, 0.5, 0.243], ["N", 0.5, 0.8333, 0.243], ["N", 0.5, 0.3333, 0.243], ["N", 0.6667, 0.6667, 0.243], ["N", 0.8333, 1.0, 0.243], ["N", 0.6667, 0.1667, 0.243], ["N", 0.8333, 0.5, 0.243], ["N", 0.0, 0.8333, 0.243], ["N", 1.0, 0.3333, 0.243], ["H", 0.3333, 1.0, 0.2655], ["H", 0.1667, 0.1667, 0.2655], ["H", 0.3333, 0.5, 0.2655], ["H", 0.5, 0.8333, 0.2655], ["H", 0.6667, 0.6667, 0.2655], ["H", 0.6667, 0.1667, 0.2655], ["H", 0.8333, 0.5, 0.2655], ["H", 0.0, 0.8333, 0.2655], ["H", 1.0, 0.3333, 0.2655], ["Be", 0.1791, 0.043, 0.78], ["O", 0.545, 0.5286, 0.8081], ["O", 0.5246, 0.3816, 0.9086], ["O", 0.0345, 0.2952, 0.704], ["La", 0.4179, 0.8007, 0.7923], ["Be", 0.9428, 0.8895, 0.7915], ["O", 0.1668, 0.4773, 0.909], ["O", 0.1213, 0.6569, 0.7036], ["Be", 0.7168, 0.6485, 0.8111], ["O", 0.6592, 0.3354, 0.9558], ["Be", 0.5269, 0.4078, 0.8747], ["O", 0.386, 0.0762, 0.8524], ["Be", 0.1152, 0.4405, 0.9427], ["O", 0.1971, 0.2851, 0.8148], ["O", 0.2161, 0.0188, 0.8111], ["O", 0.9297, 0.977, 0.8195], ["La", 0.7612, 0.8586, 0.7393], ["O", 0.3753, 0.8644, 0.7078], ["O", 0.0027, 0.9917, 0.6568], ["O", 0.8623, 0.6844, 0.9628], ["Be", 0.1818, 0.7061, 0.6721], ["La", 0.7282, 0.1834, 0.9231], ["Be", 0.534, 0.1944, 0.8487], ["Be", 0.6493, 0.1179, 0.8091], ["La", 0.3647, 0.37, 0.7711], ["O", 0.5816, 0.1603, 0.7432], ["La", 0.8508, 0.4056, 0.8466], ["O", 0.7345, 0.7513, 0.8409], ["O", 0.3706, 0.2048, 0.9583], ["O", 0.5671, 0.9031, 0.7499], ["O", 0.5244, 0.4852, 0.9589], ["O", 0.2146, 0.9811, 0.896], ["O", 0.6973, 0.7179, 0.9007], ["O", 0.0312, 0.8382, 0.8517], ["O", 0.3082, 0.6887, 0.6599], ["Be", 0.8632, 0.0042, 0.6681], ["O", 0.1671, 0.3921, 0.7643], ["O", 0.0417, 0.5127, 0.9571], ["Be", 0.0708, 0.8261, 0.8868], ["O", 0.3369, 0.5663, 0.8193], ["La", 0.9736, 0.1985, 0.7874], ["O", 0.6729, 0.9691, 0.8176], ["O", 0.1433, 0.8019, 0.6565], ["O", 0.092, 0.6928, 0.8906], ["O", 0.2567, 0.8212, 0.8233], ["La", 0.7828, 0.5526, 0.9217], ["Be", 0.5252, 0.8618, 0.8875], ["O", 0.3667, 0.6797, 0.9608], ["O", 0.5196, 0.7886, 0.9183], ["La", 0.9688, 0.7885, 0.6881], ["La", 0.7791, 0.4072, 0.7637], ["Be", 0.6138, 0.6976, 0.868], ["O", 0.3891, 0.884, 0.889], ["O", 0.205, 0.8366, 0.7524], ["O", 0.8388, 0.1361, 0.9612], ["O", 0.7672, 0.5249, 0.8106], ["O", 0.0107, 0.7916, 0.7932], ["Be", 0.0448, 0.7568, 0.7626], ["O", 0.3066, 0.6614, 0.7443], ["La", 0.2915, 0.5142, 0.6956], ["La", 0.1656, 0.1668, 0.6901], ["O", 0.7194, 0.8608, 0.6582], ["Be", 0.197, 0.4243, 0.8216], ["O", 0.8808, 0.1549, 0.6575], ["O", 0.7638, 0.7871, 0.7876], ["O", 0.504, 0.9675, 0.6591], ["La", 0.1607, 0.114, 0.8525], ["O", 0.4916, 0.5231, 0.8654], ["Be", 0.5123, 0.8274, 0.9519], ["Be", 0.9781, 0.8295, 0.951], ["Be", 0.7578, 0.879, 0.8169], ["O", 0.6813, 0.0056, 0.8813], ["Be", 0.3374, 0.9822, 0.8801], ["O", 0.0349, 0.0191, 0.7677], ["O", 0.9047, 0.0199, 0.7038], ["O", 0.5419, 0.3102, 0.7854], ["Be", 0.6645, 0.0276, 0.8493], ["La", 0.615, 0.4706, 0.6883], ["O", 0.815, 0.618, 0.6571], ["Be", 0.4581, 0.8052, 0.7256], ["Be", 0.4581, 0.5474, 0.8328], ["O", 0.5006, 0.7522, 0.862], ["O", 0.5114, 0.5703, 0.6599], ["O", 0.6519, 0.161, 0.8434], ["O", 0.0717, 0.4309, 0.8345], ["La", 0.1689, 0.1135, 0.9324], ["O", 0.9206, 0.9699, 0.8746], ["O", 0.0202, 0.5191, 0.7538], ["La", 0.4039, 0.5179, 0.9205], ["Be", 0.8369, 0.4106, 0.6755], ["Be", 0.0039, 0.3072, 0.6691], ["O", 0.9714, 0.4347, 0.6587], ["O", 0.7118, 0.6987, 0.7032], ["Be", 0.9813, 0.574, 0.7235], ["Be", 0.3438, 0.9967, 0.8205], ["Be", 0.6704, 0.8151, 0.9242], ["O", 0.3142, 0.1144, 0.7596], ["O", 0.8138, 0.1233, 0.743], ["Be", 0.9013, 0.8681, 0.8481], ["O", 0.9642, 0.9696, 0.9631], ["Be", 0.8597, 0.8629, 0.9017], ["Be", 0.8477, 0.0501, 0.8896], ["O", 0.1397, 0.8727, 0.9613], ["O", 0.1746, 0.3496, 0.9567], ["Be", 0.4776, 0.1538, 0.7715], ["O", 0.8337, 0.4588, 0.7077], ["La", 0.2352, 0.7678, 0.9333], ["O", 0.4947, 0.9616, 0.9575], ["O", 0.2018, 0.2688, 0.8934], ["Be", 0.2424, 0.9806, 0.739], ["O", 0.3628, 0.1982, 0.6607], ["O", 0.3869, 0.3888, 0.7176], ["O", 0.1661, 0.3477, 0.6571], ["O", 0.4824, 0.0473, 0.7975], ["O", 0.6822, 0.3201, 0.6617], ["Be", 0.912, 0.1588, 0.7158], ["Be", 0.1108, 0.8427, 0.8208], ["Be", 0.6537, 0.0705, 0.7461], ["O", 0.5128, 0.7562, 0.6982], ["Be", 0.6008, 0.4167, 0.8139], ["Be", 0.622, 0.7316, 0.6785], ["O", 0.2171, 0.0015, 0.7073], ["Be", 0.8308, 0.9901, 0.9539], ["La", 0.4611, 0.0983, 0.691], ["O", 0.6686, 0.843, 0.9619], ["O", 0.9365, 0.6902, 0.7375], ["La", 0.246, 0.6566, 0.8615], ["Be", 0.2388, 0.7577, 0.727], ["Be", 0.0914, 0.3184, 0.8968], ["Be", 0.1577, 0.5198, 0.7552], ["O", 0.8137, 0.9612, 0.9201], ["O", 0.7938, 0.3821, 0.8942], ["O", 0.966, 0.8219, 0.9147], ["O", 0.9341, 0.2159, 0.8945], ["O", 0.7887, 0.249, 0.7964], ["Be", 0.4374, 0.8261, 0.6774], ["O", 0.5712, 0.3475, 0.848], ["Be", 0.514, 0.3383, 0.9462]]}, "structure_after_r2scan": {"lattice_angstrom": [[9.567, 5.524, 0.0], [-9.567, 5.524, 0.0], [0.0, 0.0, 45.38]], "sites_fractional": [["Ga", 0.9938, 0.4897, 0.6186], ["Ga", 0.163, 0.8308, 0.6169], ["Ga", 0.0007, 0.9979, 0.6161], ["Ga", 0.1665, 0.3341, 0.6167], ["Ga", 0.3281, 0.6678, 0.6185], ["Ga", 0.3382, 0.173, 0.6198], ["Ga", 0.5011, 0.5136, 0.6193], ["Ga", 0.6734, 0.8361, 0.6183], ["Ga", 0.501, 0.9941, 0.6188], ["Ga", 0.6682, 0.331, 0.6199], ["Ga", 0.8301, 0.6589, 0.6175], ["Ga", 0.8359, 0.1635, 0.618], ["N", 0.1605, 0.6607, 0.6041], ["N", 0.335, 0.0017, 0.6055], ["N", 0.1705, 0.1677, 0.6043], ["N", 0.3325, 0.5036, 0.6044], ["N", 0.5002, 0.8285, 0.6046], ["N", 0.5046, 0.3422, 0.6062], ["N", 0.6689, 0.669, 0.6036], ["N", 0.8351, 0.9997, 0.6026], ["N", 0.6662, 0.1634, 0.6053], ["N", 0.8319, 0.4934, 0.6036], ["N", 0.9965, 0.8289, 0.6033], ["N", 0.9993, 0.3299, 0.6028], ["Ga", 0.1654, 0.665, 0.5611], ["Ga", 0.3339, 0.0008, 0.5617], ["Ga", 0.1676, 0.167, 0.5611], ["Ga", 0.3337, 0.5009, 0.5612], ["Ga", 0.5003, 0.8326, 0.5614], ["Ga", 0.5013, 0.3353, 0.5622], ["Ga", 0.6671, 0.6672, 0.561], ["Ga", 0.8333, 0.0, 0.5605], ["Ga", 0.6669, 0.1666, 0.5617], ["Ga", 0.8333, 0.4989, 0.5611], ["Ga", 0.999, 0.8323, 0.5607], ["Ga", 0.9996, 0.333, 0.5606], ["N", 0.0, 0.5, 0.5469], ["N", 0.1667, 0.8333, 0.5469], ["N", 0.0, 0.0, 0.5469], ["N", 0.1667, 0.3333, 0.5469], ["N", 0.3333, 0.6667, 0.5469], ["N", 0.3333, 0.1667, 0.5469], ["N", 0.5, 0.5, 0.5469], ["N", 0.6667, 0.8333, 0.5469], ["N", 0.5, 0.0, 0.5469], ["N", 0.6667, 0.3333, 0.5469], ["N", 0.8333, 0.6667, 0.5469], ["N", 0.8333, 0.1667, 0.5469], ["Ga", 0.0, 0.5, 0.5038], ["Ga", 0.1667, 0.8333, 0.5038], ["Ga", 0.0, 0.0, 0.5038], ["Ga", 0.1667, 0.3333, 0.5038], ["Ga", 0.3333, 0.6667, 0.5038], ["Ga", 0.3333, 0.1667, 0.5038], ["Ga", 0.5, 0.5, 0.5038], ["Ga", 0.6667, 0.8333, 0.5038], ["Ga", 0.5, 0.0, 0.5038], ["Ga", 0.6667, 0.3333, 0.5038], ["Ga", 0.8333, 0.6667, 0.5038], ["Ga", 0.8333, 0.1667, 0.5038], ["N", 0.1667, 0.6667, 0.4897], ["N", 0.3333, 1.0, 0.4897], ["N", 0.1667, 0.1667, 0.4897], ["N", 0.3333, 0.5, 0.4897], ["N", 0.5, 0.8333, 0.4897], ["N", 0.5, 0.3333, 0.4897], ["N", 0.6667, 0.6667, 0.4897], ["N", 0.8333, 1.0, 0.4897], ["N", 0.6667, 0.1667, 0.4897], ["N", 0.8333, 0.5, 0.4897], ["N", 0.0, 0.8333, 0.4897], ["N", 1.0, 0.3333, 0.4897], ["Ga", 0.1667, 0.6667, 0.4466], ["Ga", 0.3333, 1.0, 0.4466], ["Ga", 0.1667, 0.1667, 0.4466], ["Ga", 0.3333, 0.5, 0.4466], ["Ga", 0.5, 0.8333, 0.4466], ["Ga", 0.5, 0.3333, 0.4466], ["Ga", 0.6667, 0.6667, 0.4466], ["Ga", 0.8333, 1.0, 0.4466], ["Ga", 0.6667, 0.1667, 0.4466], ["Ga", 0.8333, 0.5, 0.4466], ["Ga", 0.0, 0.8333, 0.4466], ["Ga", 1.0, 0.3333, 0.4466], ["N", 0.0, 0.5, 0.4325], ["N", 0.1667, 0.8333, 0.4325], ["N", 0.0, 0.0, 0.4325], ["N", 0.1667, 0.3333, 0.4325], ["N", 0.3333, 0.6667, 0.4325], ["N", 0.3333, 0.1667, 0.4325], ["N", 0.5, 0.5, 0.4325], ["N", 0.6667, 0.8333, 0.4325], ["N", 0.5, 0.0, 0.4325], ["N", 0.6667, 0.3333, 0.4325], ["N", 0.8333, 0.6667, 0.4325], ["N", 0.8333, 0.1667, 0.4325], ["Ga", 0.0, 0.5, 0.3894], ["Ga", 0.1667, 0.8333, 0.3894], ["Ga", 0.0, 0.0, 0.3894], ["Ga", 0.1667, 0.3333, 0.3894], ["Ga", 0.3333, 0.6667, 0.3894], ["Ga", 0.3333, 0.1667, 0.3894], ["Ga", 0.5, 0.5, 0.3894], ["Ga", 0.6667, 0.8333, 0.3894], ["Ga", 0.5, 0.0, 0.3894], ["Ga", 0.6667, 0.3333, 0.3894], ["Ga", 0.8333, 0.6667, 0.3894], ["Ga", 0.8333, 0.1667, 0.3894], ["N", 0.1667, 0.6667, 0.3752], ["N", 0.3333, 1.0, 0.3752], ["N", 0.1667, 0.1667, 0.3752], ["N", 0.3333, 0.5, 0.3752], ["N", 0.5, 0.8333, 0.3752], ["N", 0.5, 0.3333, 0.3752], ["N", 0.6667, 0.6667, 0.3752], ["N", 0.8333, 1.0, 0.3752], ["N", 0.6667, 0.1667, 0.3752], ["N", 0.8333, 0.5, 0.3752], ["N", 0.0, 0.8333, 0.3752], ["N", 1.0, 0.3333, 0.3752], ["H", 0.3333, 1.0, 0.3528], ["H", 0.1667, 0.1667, 0.3528], ["H", 0.3333, 0.5, 0.3528], ["H", 0.5, 0.8333, 0.3528], ["H", 0.6667, 0.6667, 0.3528], ["H", 0.6667, 0.1667, 0.3528], ["H", 0.8333, 0.5, 0.3528], ["H", 0.0, 0.8333, 0.3528], ["H", 1.0, 0.3333, 0.3528], ["Ga", 0.0038, 0.5036, 0.9978], ["Ga", 0.1617, 0.8423, 0.0011], ["Ga", 0.9942, 0.9974, 0.0033], ["Ga", 0.1669, 0.3368, 0.9978], ["Ga", 0.3344, 0.6672, 0.0012], ["Ga", 0.3406, 0.1728, 0.9991], ["Ga", 0.5024, 0.5003, 0.9992], ["Ga", 0.6645, 0.831, 0.0027], ["Ga", 0.4986, 0.9975, 0.9981], ["Ga", 0.6664, 0.3351, 0.9975], ["Ga", 0.8335, 0.6665, 0.0024], ["Ga", 0.8331, 0.1668, 0.0009], ["N", 0.1673, 0.6735, 0.0131], ["N", 0.3352, 0.0041, 0.0133], ["N", 0.1678, 0.1684, 0.0122], ["N", 0.3341, 0.499, 0.0136], ["N", 0.4994, 0.8343, 0.0154], ["N", 0.5039, 0.3361, 0.0143], ["N", 0.6655, 0.665, 0.0148], ["N", 0.83, 0.0, 0.0161], ["N", 0.6643, 0.1677, 0.0126], ["N", 0.8347, 0.4974, 0.0131], ["N", 0.9971, 0.8342, 0.0169], ["N", 0.0014, 0.3358, 0.0134], ["Ga", 0.1664, 0.6674, 0.0566], ["Ga", 0.3343, 0.0009, 0.0566], ["Ga", 0.1678, 0.168, 0.0564], ["Ga", 0.3336, 0.4995, 0.0567], ["Ga", 0.4997, 0.834, 0.0576], ["Ga", 0.5012, 0.3339, 0.0569], ["Ga", 0.666, 0.666, 0.0576], ["Ga", 0.8326, 0.0002, 0.0582], ["Ga", 0.6657, 0.1669, 0.0562], ["Ga", 0.8334, 0.4984, 0.0565], ["Ga", 0.9998, 0.8332, 0.0587], ["Ga", 0.0007, 0.3341, 0.0566], ["N", 0.0, 0.5, 0.0713], ["N", 0.1667, 0.8333, 0.0713], ["N", 0.0, 0.0, 0.0713], ["N", 0.1667, 0.3333, 0.0713], ["N", 0.3333, 0.6667, 0.0713], ["N", 0.3333, 0.1667, 0.0713], ["N", 0.5, 0.5, 0.0713], ["N", 0.6667, 0.8333, 0.0713], ["N", 0.5, 0.0, 0.0713], ["N", 0.6667, 0.3333, 0.0713], ["N", 0.8333, 0.6667, 0.0713], ["N", 0.8333, 0.1667, 0.0713], ["Ga", 0.0, 0.5, 0.1145], ["Ga", 0.1667, 0.8333, 0.1145], ["Ga", 0.0, 0.0, 0.1145], ["Ga", 0.1667, 0.3333, 0.1145], ["Ga", 0.3333, 0.6667, 0.1145], ["Ga", 0.3333, 0.1667, 0.1145], ["Ga", 0.5, 0.5, 0.1145], ["Ga", 0.6667, 0.8333, 0.1145], ["Ga", 0.5, 0.0, 0.1145], ["Ga", 0.6667, 0.3333, 0.1145], ["Ga", 0.8333, 0.6667, 0.1145], ["Ga", 0.8333, 0.1667, 0.1145], ["N", 0.1667, 0.6667, 0.1286], ["N", 0.3333, 1.0, 0.1286], ["N", 0.1667, 0.1667, 0.1286], ["N", 0.3333, 0.5, 0.1286], ["N", 0.5, 0.8333, 0.1286], ["N", 0.5, 0.3333, 0.1286], ["N", 0.6667, 0.6667, 0.1286], ["N", 0.8333, 1.0, 0.1286], ["N", 0.6667, 0.1667, 0.1286], ["N", 0.8333, 0.5, 0.1286], ["N", 0.0, 0.8333, 0.1286], ["N", 1.0, 0.3333, 0.1286], ["Ga", 0.1667, 0.6667, 0.1717], ["Ga", 0.3333, 1.0, 0.1717], ["Ga", 0.1667, 0.1667, 0.1717], ["Ga", 0.3333, 0.5, 0.1717], ["Ga", 0.5, 0.8333, 0.1717], ["Ga", 0.5, 0.3333, 0.1717], ["Ga", 0.6667, 0.6667, 0.1717], ["Ga", 0.8333, 1.0, 0.1717], ["Ga", 0.6667, 0.1667, 0.1717], ["Ga", 0.8333, 0.5, 0.1717], ["Ga", 0.0, 0.8333, 0.1717], ["Ga", 1.0, 0.3333, 0.1717], ["N", 0.0, 0.5, 0.1858], ["N", 0.1667, 0.8333, 0.1858], ["N", 0.0, 0.0, 0.1858], ["N", 0.1667, 0.3333, 0.1858], ["N", 0.3333, 0.6667, 0.1858], ["N", 0.3333, 0.1667, 0.1858], ["N", 0.5, 0.5, 0.1858], ["N", 0.6667, 0.8333, 0.1858], ["N", 0.5, 0.0, 0.1858], ["N", 0.6667, 0.3333, 0.1858], ["N", 0.8333, 0.6667, 0.1858], ["N", 0.8333, 0.1667, 0.1858], ["Ga", 0.0, 0.5, 0.2289], ["Ga", 0.1667, 0.8333, 0.2289], ["Ga", 0.0, 0.0, 0.2289], ["Ga", 0.1667, 0.3333, 0.2289], ["Ga", 0.3333, 0.6667, 0.2289], ["Ga", 0.3333, 0.1667, 0.2289], ["Ga", 0.5, 0.5, 0.2289], ["Ga", 0.6667, 0.8333, 0.2289], ["Ga", 0.5, 0.0, 0.2289], ["Ga", 0.6667, 0.3333, 0.2289], ["Ga", 0.8333, 0.6667, 0.2289], ["Ga", 0.8333, 0.1667, 0.2289], ["N", 0.1667, 0.6667, 0.243], ["N", 0.3333, 1.0, 0.243], ["N", 0.1667, 0.1667, 0.243], ["N", 0.3333, 0.5, 0.243], ["N", 0.5, 0.8333, 0.243], ["N", 0.5, 0.3333, 0.243], ["N", 0.6667, 0.6667, 0.243], ["N", 0.8333, 1.0, 0.243], ["N", 0.6667, 0.1667, 0.243], ["N", 0.8333, 0.5, 0.243], ["N", 0.0, 0.8333, 0.243], ["N", 1.0, 0.3333, 0.243], ["H", 0.3333, 1.0, 0.2655], ["H", 0.1667, 0.1667, 0.2655], ["H", 0.3333, 0.5, 0.2655], ["H", 0.5, 0.8333, 0.2655], ["H", 0.6667, 0.6667, 0.2655], ["H", 0.6667, 0.1667, 0.2655], ["H", 0.8333, 0.5, 0.2655], ["H", 0.0, 0.8333, 0.2655], ["H", 1.0, 0.3333, 0.2655], ["Be", 0.1622, 0.044, 0.7802], ["O", 0.5273, 0.5304, 0.8077], ["O", 0.5114, 0.3809, 0.9082], ["O", 0.0237, 0.2953, 0.7039], ["La", 0.4003, 0.805, 0.7927], ["Be", 0.9261, 0.8896, 0.7911], ["O", 0.1586, 0.4802, 0.9091], ["O", 0.1095, 0.6566, 0.7036], ["Be", 0.6996, 0.6503, 0.8105], ["O", 0.652, 0.3368, 0.9556], ["Be", 0.5122, 0.4091, 0.8742], ["O", 0.3725, 0.0806, 0.8523], ["Be", 0.11, 0.4434, 0.943], ["O", 0.1776, 0.2863, 0.8153], ["O", 0.2004, 0.0207, 0.8111], ["O", 0.9129, 0.9773, 0.8192], ["La", 0.7445, 0.8597, 0.7384], ["O", 0.3617, 0.8613, 0.7074], ["O", 0.9948, 0.9923, 0.6566], ["O", 0.8571, 0.6841, 0.9629], ["Be", 0.1757, 0.7109, 0.6726], ["La", 0.7185, 0.1872, 0.9233], ["Be", 0.5208, 0.198, 0.8485], ["Be", 0.6334, 0.1202, 0.809], ["La", 0.348, 0.3695, 0.7713], ["O", 0.5637, 0.1594, 0.7429], ["La", 0.8343, 0.4092, 0.8454], ["O", 0.7182, 0.7523, 0.8405], ["O", 0.3646, 0.2047, 0.9582], ["O", 0.5515, 0.9044, 0.7501], ["O", 0.5185, 0.4859, 0.9588], ["O", 0.2007, 0.984, 0.8955], ["O", 0.6831, 0.7187, 0.9003], ["O", 0.0156, 0.841, 0.8517], ["O", 0.2999, 0.6898, 0.66], ["Be", 0.8551, 0.004, 0.6679], ["O", 0.1504, 0.3908, 0.7635], ["O", 0.0373, 0.5149, 0.9575], ["Be", 0.0578, 0.8285, 0.8869], ["O", 0.3193, 0.568, 0.8192], ["La", 0.9557, 0.1977, 0.7877], ["O", 0.6589, 0.9725, 0.8176], ["O", 0.1369, 0.805, 0.6565], ["O", 0.0817, 0.6975, 0.8906], ["O", 0.2413, 0.8245, 0.8237], ["La", 0.7705, 0.5565, 0.9215], ["Be", 0.5122, 0.8649, 0.8874], ["O", 0.3596, 0.6803, 0.9609], ["O", 0.5084, 0.7925, 0.9183], ["La", 0.9579, 0.7892, 0.6881], ["La", 0.7627, 0.4098, 0.7629], ["Be", 0.5985, 0.6993, 0.8676], ["O", 0.3781, 0.8892, 0.889], ["O", 0.1938, 0.8378, 0.7527], ["O", 0.8294, 0.1356, 0.9611], ["O", 0.7502, 0.5287, 0.8096], ["O", 0.9962, 0.793, 0.7932], ["Be", 0.032, 0.7571, 0.7628], ["O", 0.2929, 0.6616, 0.7444], ["La", 0.2749, 0.5151, 0.6963], ["La", 0.1571, 0.1674, 0.69], ["O", 0.7115, 0.8602, 0.6584], ["Be", 0.1788, 0.4266, 0.8212], ["O", 0.8724, 0.1541, 0.6576], ["O", 0.7469, 0.7883, 0.7871], ["O", 0.4969, 0.9662, 0.6592], ["La", 0.145, 0.1152, 0.8528], ["O", 0.4759, 0.524, 0.865], ["Be", 0.504, 0.8283, 0.9522], ["Be", 0.9698, 0.8296, 0.9509], ["Be", 0.7415, 0.8807, 0.8167], ["O", 0.6696, 0.0084, 0.8813], ["Be", 0.3241, 0.9853, 0.8798], ["O", 0.0181, 0.0188, 0.7676], ["O", 0.8958, 0.0197, 0.7035], ["O", 0.5274, 0.3134, 0.7848], ["Be", 0.6517, 0.0309, 0.8494], ["La", 0.6016, 0.4681, 0.6877], ["O", 0.8084, 0.6176, 0.6569], ["Be", 0.445, 0.8045, 0.7259], ["Be", 0.4407, 0.5487, 0.8325], ["O", 0.4858, 0.754, 0.8621], ["O", 0.5048, 0.5726, 0.6594], ["O", 0.638, 0.1632, 0.8434], ["O", 0.0531, 0.4334, 0.8337], ["La", 0.1613, 0.1148, 0.9329], ["O", 0.9058, 0.9708, 0.8744], ["O", 0.007, 0.5231, 0.7544], ["La", 0.3947, 0.5185, 0.921], ["Be", 0.8284, 0.4129, 0.6755], ["Be", 0.9946, 0.3068, 0.669], ["O", 0.9624, 0.4336, 0.6588], ["O", 0.6987, 0.6953, 0.7033], ["Be", 0.9693, 0.5765, 0.7237], ["Be", 0.3289, 0.0011, 0.8206], ["Be", 0.6583, 0.8169, 0.9238], ["O", 0.2982, 0.115, 0.7602], ["O", 0.7976, 0.123, 0.7417], ["Be", 0.8853, 0.8695, 0.8478], ["O", 0.9551, 0.9686, 0.9629], ["Be", 0.8472, 0.8637, 0.9015], ["Be", 0.8353, 0.0517, 0.8898], ["O", 0.1329, 0.873, 0.9611], ["O", 0.1707, 0.3527, 0.9566], ["Be", 0.4622, 0.1562, 0.7715], ["O", 0.8227, 0.4602, 0.7077], ["La", 0.2297, 0.7705, 0.9331], ["O", 0.4872, 0.9621, 0.9579], ["O", 0.1904, 0.2687, 0.894], ["Be", 0.2322, 0.9824, 0.7394], ["O", 0.356, 0.2003, 0.6606], ["O", 0.3749, 0.3914, 0.7175], ["O", 0.1581, 0.3488, 0.6571], ["O", 0.467, 0.0515, 0.7978], ["O", 0.6744, 0.3212, 0.6615], ["Be", 0.9004, 0.1583, 0.7153], ["Be", 0.096, 0.8465, 0.8208], ["Be", 0.6384, 0.0716, 0.746], ["O", 0.5037, 0.7567, 0.6988], ["Be", 0.5848, 0.4195, 0.8133], ["Be", 0.6111, 0.7297, 0.6784], ["O", 0.2086, 0.0031, 0.7076], ["Be", 0.8209, 0.9895, 0.9538], ["La", 0.4518, 0.0968, 0.6907], ["O", 0.6593, 0.8425, 0.9618], ["O", 0.9252, 0.6928, 0.7374], ["La", 0.2301, 0.6567, 0.8619], ["Be", 0.2259, 0.7577, 0.7273], ["Be", 0.0815, 0.3199, 0.8972], ["Be", 0.1428, 0.5206, 0.7556], ["O", 0.8021, 0.9614, 0.9201], ["O", 0.7817, 0.3865, 0.8936], ["O", 0.9527, 0.8221, 0.9146], ["O", 0.9241, 0.2167, 0.895], ["O", 0.7708, 0.249, 0.7954], ["Be", 0.4288, 0.825, 0.6776], ["O", 0.557, 0.3507, 0.8472], ["Be", 0.5062, 0.339, 0.9462]]}, "definitions": "The barrier for holes is the channel's valence edge less the insulator's, and that for electrons is the insulator's conduction edge less the channel's. By our own rule, the glass's valence edge passes over one filled level for every 20 anions, which in oxides usually puts it 0.2 to 0.7 eV under the highest, and with nitrogen can put it further. Its conduction edge passes over up to as many empty levels that are spread over fewer than ten atoms.", "run_times": ["r²SCAN and HSE06 on the channel's crystal (4 atoms): 11 s on 16 vCPUs (Intel Xeon).", "melt, quench and vibrations of the glass with PET-MAD, 6 runs (129 atoms): 2,774 to 3,009 s each on 4 vCPUs (AMD EPYC).", "r²SCAN relaxation of the glass in the DFT code, 6 runs (129 atoms): 213 to 464 s each on 16 vCPUs (AMD EPYC, Intel Xeon).", "levels of the glass in the DFT code, once with HSE06 and twice with dielectric-dependent PBE0, 6 runs (129 atoms): 229 to 921 s each on 16 vCPUs (AMD EPYC, Intel Xeon).", "melt and quench of the insulator on the channel with PET-MAD, 10 runs (306 atoms): 874 to 2,313 s each on 16 vCPUs (AMD EPYC, Intel Xeon).", "r²SCAN relaxation of the stack in the DFT code, 10 runs (396 atoms): 317 to 1,537 s each on 16 vCPUs (AMD EPYC, Intel Xeon)."]}